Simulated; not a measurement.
{"formula": "CuSCN", "space_group": "Pbca", "property": "an insulator's gap by self-consistent GW, with excitons in the screening", "method": {"name": "QSGW with the vertex, starting from the crystal as relaxed in r²SCAN", "program": "VASP 6.6.1; our DFT code", "as_run": ["QSGW with the vertex, by VASP on top of our DFT code's G₀W₀, on the structure that r²SCAN relaxed in our DFT code, without spin–orbit coupling or phonons. Starting from HSE06, the levels and orbitals are iterated in both G and the screening, first plainly and then with the attraction between electrons and holes in the screening."], "in_general": "Quasiparticle self-consistent GW, with a vertex that adds the attraction between electrons and holes to its screening, and so removes most of plain QSGW's excess. A like method missed measured gaps by 0.3 eV on average over 101 crystals (Großmann and colleagues, 2025). Spin–orbit coupling and phonons, which both narrow gaps, are left out. Our DFT code calculates the first step and VASP the further cycles. Our own scripts extrapolate the first step in plane waves and k-points, add the cycles' change, corrected for their coarse mesh, and interpolate onto denser bands.", "caveats": ["The vertex's step is from 4 k-points, with 104 filled bands and 24 empty ones. The numerical error is about ±0.76 eV, its largest part from the vertex's bands and cycles.", "Where copper's filled d levels form the valence top the vertex makes the gap too narrow, by 0.2 eV in our one test and by 0.4 to 0.8 in two published ones."]}, "notes": ["QSGW with the vertex, by VASP on top of our DFT code's G₀W₀, on the structure that r²SCAN relaxed in our DFT code, without spin–orbit coupling or phonons. Starting from HSE06, the levels and orbitals are iterated in both G and the screening, first plainly and then with the attraction between electrons and holes in the screening.", "The attraction between electrons and holes makes the electrons screen more strongly, and that is what narrows the gap.", "Where copper's filled d levels form the valence top the vertex makes the gap too narrow, by 0.2 eV in our one test and by 0.4 to 0.8 in two published ones."], "values": {"band_gap_by_QSGW_with_the_vertex_in_eV": null, "least_direct_gap_by_QSGW_with_the_vertex_in_eV": null}, "structure": {"cell": {"a": 6.581, "b": 10.969, "c": 7.146}, "sites": [["Cu", "8c", 0.1411, 0.1858, 0.1534], ["C", "8c", 0.1379, 0.5755, 0.7956], ["N", "8c", 0.1186, 0.0221, 0.2336], ["S", "8c", 0.1698, 0.7149, 0.8814]], "relaxed_in": "r²SCAN", "starting_structure": "a calculated one from the Materials Project"}, "notes_on_the_results": {"notes": ["Band gap by QSGW with the vertex: not settled. It is roughly 4.5 eV, but the error is too large to count it.", "Between the two edge states HSE06 gives a gap of 3.75 eV, one step of GW from it gives 3.95, QSGW gives 4.70 and QSGW with the vertex gives 4.48."]}, "run_times": {"this_calculation": ["Our DFT code, G₀W₀@HSE06 quasiparticle energies with their ground state (32 atoms, 8 k-points, 1,307 bands, 100 eV screening cutoff): 84 s on 16 vCPUs (Intel Xeon).", "Our DFT code, G₀W₀@HSE06 quasiparticle energies with their ground state (32 atoms, 16 k-points, 1,307 bands, 100 eV screening cutoff): 3.0 min on 60 vCPUs (AMD EPYC).", "Our DFT code, G₀W₀@r²SCAN quasiparticle energies with their ground state, 2 runs (32 atoms, 2 k-points): 48 s (1,307 bands, 100 eV screening cutoff) and 84 s (1,396 bands, 105 eV screening cutoff) on 4 vCPUs (AMD EPYC).", "Our DFT code, G₀W₀@r²SCAN quasiparticle energies with their ground state (32 atoms, 2 k-points, 2,619 bands, 165 eV screening cutoff): 60 s on 16 vCPUs (AMD EPYC).", "Our DFT code, G₀W₀@r²SCAN quasiparticle energies with their ground state (32 atoms, 2 k-points, 5,047 bands, 260 eV screening cutoff): 5.9 min on 60 vCPUs (AMD EPYC).", "Our DFT code, r²SCAN single point with band energies (32 atoms, 24 k-points, bands at 2 k-points): 16 s on 4 vCPUs (AMD EPYC)."]}}